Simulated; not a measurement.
{"formula": "Y6RhBi2", "space_group": "P-62m", "property": "magnetic moments under pressure", "method": {"name": "r²SCAN+rVV10, from cells of slightly less and more volume with the shape and atoms relaxed, at 0 K", "program": "dft", "known_error": "In our tests of r²SCAN on three strongly magnetic metals, the net moment's fall with pressure was within 12% of the measured one in two of them, but three times too small in YFe₂, and in 29 crystals whose d ln m/d ln V was 1 or more, another meta-GGA found no magnetic order in half, and typically differed by a factor of two in the rest."}, "notes": ["The values leave out spin–orbit coupling.", "The remaining notes are on the crystal's structure and ground state.", "r²SCAN+rVV10 can give a metal moments that are too large, or that the real one lacks, and can choose the wrong order."], "structure": {"cell": {"a": 8.374, "c": 4.142}, "sites": [["Y", "3f", 0.3993, 0, 0], ["Y", "3g", 0.7617, 0, 0.5], ["Rh", "1a", 0, 0, 0], ["Bi", "2d", "1/3", "2/3", 0.5]], "relaxed_in": "r²SCAN+rVV10", "starting_structure": "a calculated one, made by putting other elements into a structure from the Materials Project or the Crystallography Open Database and relaxing it with the learned potential PET-OMat"}, "values": {"log_moment_slope_with_log_volume": 0.31, "hydrostatic_bulk_modulus_GPa": 64.8}, "ground_state": {"method": "r²SCAN+rVV10", "program": "dft", "energy_above_hull_meV_per_atom": 6, "magnetic_order": "ferromagnetic"}, "notes_on_the_results": {"notes": ["With 2% less and more volume (steps of 0.02 in ln V), and the shape and atoms relaxed, in the same magnetic order, the pressure changes by +1.35 and −1.24 GPa, which is a bulk modulus of 64.8 GPa. Each 1% of volume changes a by 0.32% and c by 0.36%.", "The integral of the spin density's size, which is 0.47 μB per atom, changes by −0.68% when squeezed and by +0.56% when stretched, so d ln m/d ln V is 0.31. The net moment changes by −0.020 and +0.020 μB per formula unit."]}, "run_times": {"this_property": ["r²SCAN+rVV10 relaxation in a fixed cell, 5 runs (9 atoms, 432 k-points, spin-polarised): from 31 s (2 steps) to 45 s (3 steps) on 16 vCPUs (AMD EPYC), summing to 3.0 min."]}}